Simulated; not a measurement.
{"series": "Core levels after adsorption of the compounds MF3 on bare TiN(100)", "what_changes": "the central atom M", "about": "These values are gathered from the members' own records, and the series may have further members that aren't given here. A pair of members is compared in the methods that have both. The methods disagree on it if two put it in opposite orders, each by more than any stated margin, and it's otherwise too close to tell if one is within that margin. Signs are counted likewise. A percentage is null where the mean size is within the margin. Agreement between methods doesn't show that they're right.", "quantities": [{"quantity": "shift of the named atom's line from the free molecule's, in eV", "methods_and_checks": ["Plane-wave PAW DFT in VASP 6.6.1, as the difference of total energies with and without a core hole, corrected on a surface for the hole's periodic images. Each functional takes the same structure, which r²SCAN+rVV10 in our DFT code relaxed, mostly from a learned potential's proposal. Each element's binding energies are tied to one measured line, so the functionals' agreement on their size shows little, and it's their changes between members that test them. The runs have a frozen core, and on our test molecules r²SCAN's 2p shifts of Al, Si, P and S were on average 6 to 7% larger than all-electron PySCF's, by up to 0.6 eV, and some metals' were off by as large a share or more. A small shift whose initial- and final-state parts nearly cancel can be off by a larger one. A member with unlike atoms of an element gives the sort that its note names. Unless the quantity names an element, that atom can be of another element from one member to the next, as the one that binds comes first. Outside metals each face has its own zero, its vacuum level, so a change of binding energy between faces includes that of their potentials, and spectra wouldn't show it as it stands. Members can differ in their site and coverage, and their own records have the known errors."], "members": [{"member": "BF3", "note": "1s of B in BF3, bonded to 3 F, and to N of the surface; counted from free BF3's B bonded to 3 F; its sort is unchecked against measurements", "r²SCAN": -5.83, "RPBE": -5.77, "PBEsol": -5.65}, {"member": "NF3", "note": "1s of N in NF3, bonded to 3 F, and to Ti of the surface; counted from free NF3's N bonded to 3 F; its sort is unchecked against measurements", "r²SCAN": -6.35, "RPBE": -6.52, "PBEsol": -6.31}], "agreement": {"margin": 0.1, "all methods": {"on_each_member's_sign": {"agree": 2, "disagree": 0}, "on_each_pair's_order": {"agree": 1, "disagree": 0}}, "RPBE against r²SCAN": {"on_each_member's_sign": {"agree": 2, "disagree": 0}, "on_each_pair's_order": {"agree": 1, "disagree": 0}, "mean_difference": -0.055, "mean_absolute_difference_as_percent_of_the_mean_size": 1.9, "mean_absolute_difference_in_changes_between_members_as_percent_of_their_mean_size": 44.2}, "PBEsol against r²SCAN": {"on_each_member's_sign": {"agree": 2, "disagree": 0}, "on_each_pair's_order": {"agree": 1, "disagree": 0}, "mean_difference": 0.11, "mean_absolute_difference_as_percent_of_the_mean_size": 1.8, "mean_absolute_difference_in_changes_between_members_as_percent_of_their_mean_size": 26.9}}}, {"quantity": "F 1s binding energy from the Fermi level, in eV", "methods_and_checks": ["Plane-wave PAW DFT in VASP 6.6.1, as the difference of total energies with and without a core hole, corrected on a surface for the hole's periodic images. Each functional takes the same structure, which r²SCAN+rVV10 in our DFT code relaxed, mostly from a learned potential's proposal. Each element's binding energies are tied to one measured line, so the functionals' agreement on their size shows little, and it's their changes between members that test them. The runs have a frozen core, and on our test molecules r²SCAN's 2p shifts of Al, Si, P and S were on average 6 to 7% larger than all-electron PySCF's, by up to 0.6 eV, and some metals' were off by as large a share or more. A small shift whose initial- and final-state parts nearly cancel can be off by a larger one. A member with unlike atoms of an element gives the sort that its note names. Unless the quantity names an element, that atom can be of another element from one member to the next, as the one that binds comes first. Outside metals each face has its own zero, its vacuum level, so a change of binding energy between faces includes that of their potentials, and spectra wouldn't show it as it stands. Members can differ in their site and coverage, and their own records have the known errors."], "members": [{"member": "BF3", "note": "1s of F in BF3, bonded to B, and to Ti of the surface; its sort is unchecked against measurements", "r²SCAN": 687.01, "RPBE": 686.81, "PBEsol": 686.85}, {"member": "NF3", "note": "1s of F in NF3, bonded to N; its sort is unchecked against measurements", "r²SCAN": 686.86, "RPBE": 686.75, "PBEsol": 686.84}], "agreement": {"margin": 0.1, "all methods": {"on_each_member's_sign": {"agree": 2, "disagree": 0}, "on_each_pair's_order": {"agree": 0, "disagree": 0, "too_close_to_tell": 1}}, "RPBE against r²SCAN": {"on_each_member's_sign": {"agree": 2, "disagree": 0}, "on_each_pair's_order": {"agree": 0, "disagree": 0, "too_close_to_tell": 1}, "mean_difference": -0.155, "mean_absolute_difference_as_percent_of_the_mean_size": 0.0, "mean_absolute_difference_in_changes_between_members_as_percent_of_their_mean_size": 60.0}, "PBEsol against r²SCAN": {"on_each_member's_sign": {"agree": 2, "disagree": 0}, "on_each_pair's_order": {"agree": 0, "disagree": 0, "too_close_to_tell": 1}, "mean_difference": -0.09, "mean_absolute_difference_as_percent_of_the_mean_size": 0.0, "mean_absolute_difference_in_changes_between_members_as_percent_of_their_mean_size": 93.3}}}, {"quantity": "shift from the substrate's own line, of a surface atom that the species has changed, in eV", "methods_and_checks": ["Plane-wave PAW DFT in VASP 6.6.1, as the difference of total energies with and without a core hole, corrected on a surface for the hole's periodic images. Each functional takes the same structure, which r²SCAN+rVV10 in our DFT code relaxed, mostly from a learned potential's proposal. Each element's binding energies are tied to one measured line, so the functionals' agreement on their size shows little, and it's their changes between members that test them. The runs have a frozen core, and on our test molecules r²SCAN's 2p shifts of Al, Si, P and S were on average 6 to 7% larger than all-electron PySCF's, by up to 0.6 eV, and some metals' were off by as large a share or more. A small shift whose initial- and final-state parts nearly cancel can be off by a larger one. A member with unlike atoms of an element gives the sort that its note names. Unless the quantity names an element, that atom can be of another element from one member to the next, as the one that binds comes first. Outside metals each face has its own zero, its vacuum level, so a change of binding energy between faces includes that of their potentials, and spectra wouldn't show it as it stands. Members can differ in their site and coverage, and their own records have the known errors."], "members": [{"member": "BF3", "note": "2p3/2 of surface Ti bonded to 5 N, and to F of the species; its sort is unchecked against measurements", "r²SCAN": 0.14, "RPBE": 0.11, "PBEsol": 0.11}, {"member": "NF3", "note": "2p3/2 of surface Ti bonded to 5 N, and to N of the species; its sort is unchecked against measurements", "r²SCAN": -0.02, "RPBE": -0.03, "PBEsol": -0.02}], "agreement": {"margin": 0.1, "all methods": {"on_each_member's_sign": {"agree": 1, "disagree": 0, "too_close_to_tell": 1}, "on_each_pair's_order": {"agree": 1, "disagree": 0}}, "RPBE against r²SCAN": {"on_each_member's_sign": {"agree": 1, "disagree": 0, "too_close_to_tell": 1}, "on_each_pair's_order": {"agree": 1, "disagree": 0}, "mean_difference": -0.02, "mean_absolute_difference_as_percent_of_the_mean_size": null, "mean_absolute_difference_in_changes_between_members_as_percent_of_their_mean_size": 12.5}, "PBEsol against r²SCAN": {"on_each_member's_sign": {"agree": 1, "disagree": 0, "too_close_to_tell": 1}, "on_each_pair's_order": {"agree": 1, "disagree": 0}, "mean_difference": -0.015, "mean_absolute_difference_as_percent_of_the_mean_size": null, "mean_absolute_difference_in_changes_between_members_as_percent_of_their_mean_size": 18.8}}}]}